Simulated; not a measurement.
{"series": "Core levels after a step on β-Si₃N₄(0001) with 6.0 NH₂ and 6.0 NH per nm²: a precursor of Si binds at N–H and loses Me as CH₄", "what_changes": "the rest of the precursor", "about": "These values are gathered from the members' own records, and the series may have further members that aren't given here. A pair of members is compared in the methods that have both. The methods disagree on it if two put it in opposite orders, each by more than any stated margin, and it's otherwise too close to tell if one is within that margin. Signs are counted likewise. A percentage is null where the mean size is within the margin. Agreement between methods doesn't show that they're right.", "quantities": [{"quantity": "Si 2p3/2 binding energy from the clean face's vacuum level, in eV", "methods_and_checks": ["Plane-wave PAW DFT in VASP 6.6.1, as the difference of total energies with and without a core hole, corrected on a surface for the hole's periodic images. Each functional takes the same structure, which r²SCAN+rVV10 in our DFT code relaxed, mostly from a learned potential's proposal. Each element's binding energies are tied to one measured line, so the functionals' agreement on their size shows little, and it's their changes between members that test them. The runs have a frozen core, and on our test molecules r²SCAN's 2p shifts of Al, Si, P and S were on average 6 to 7% larger than all-electron PySCF's, by up to 0.6 eV, and some metals' were off by as large a share or more. A small shift whose initial- and final-state parts nearly cancel can be off by a larger one. A member with unlike atoms of an element gives the sort that its note names. Unless the quantity names an element, that atom can be of another element from one member to the next, as the one that binds comes first. Outside metals each face has its own zero, its vacuum level, so a change of binding energy between faces includes that of their potentials, and spectra wouldn't show it as it stands. Members can differ in their site and coverage, and their own records have the known errors."], "members": [{"member": "SiMe₂(NMe₂)₂", "note": "2p3/2 of Si in C5H15N2Si, bonded to 2 N and C, and to N of the surface; its sort is unchecked against measurements", "r²SCAN": 105.03, "HSE06": 105.04, "PBEsol": 104.93}, {"member": "SiMe₃Cl", "note": "2p3/2 of Si in C2H6ClSi, bonded to 2 C and Cl, and to N of the surface; its sort is unchecked against measurements", "r²SCAN": 105.49, "HSE06": 105.53, "PBEsol": 105.4}], "agreement": {"margin": 0.1, "all methods": {"on_each_member's_sign": {"agree": 2, "disagree": 0}, "on_each_pair's_order": {"agree": 1, "disagree": 0}}, "HSE06 against r²SCAN": {"on_each_member's_sign": {"agree": 2, "disagree": 0}, "on_each_pair's_order": {"agree": 1, "disagree": 0}, "mean_difference": 0.025, "mean_absolute_difference_as_percent_of_the_mean_size": 0.0, "mean_absolute_difference_in_changes_between_members_as_percent_of_their_mean_size": 6.5}, "PBEsol against r²SCAN": {"on_each_member's_sign": {"agree": 2, "disagree": 0}, "on_each_pair's_order": {"agree": 1, "disagree": 0}, "mean_difference": -0.095, "mean_absolute_difference_as_percent_of_the_mean_size": 0.1, "mean_absolute_difference_in_changes_between_members_as_percent_of_their_mean_size": 2.2}}}, {"quantity": "C 1s binding energy from the clean face's vacuum level, in eV", "methods_and_checks": ["Plane-wave PAW DFT in VASP 6.6.1, as the difference of total energies with and without a core hole, corrected on a surface for the hole's periodic images. Each functional takes the same structure, which r²SCAN+rVV10 in our DFT code relaxed, mostly from a learned potential's proposal. Each element's binding energies are tied to one measured line, so the functionals' agreement on their size shows little, and it's their changes between members that test them. The runs have a frozen core, and on our test molecules r²SCAN's 2p shifts of Al, Si, P and S were on average 6 to 7% larger than all-electron PySCF's, by up to 0.6 eV, and some metals' were off by as large a share or more. A small shift whose initial- and final-state parts nearly cancel can be off by a larger one. A member with unlike atoms of an element gives the sort that its note names. Unless the quantity names an element, that atom can be of another element from one member to the next, as the one that binds comes first. Outside metals each face has its own zero, its vacuum level, so a change of binding energy between faces includes that of their potentials, and spectra wouldn't show it as it stands. Members can differ in their site and coverage, and their own records have the known errors."], "members": [{"member": "SiMe₂(NMe₂)₂", "note": "1s of C in C5H15N2Si, bonded to 3 H and Si; its sort is unchecked against measurements", "r²SCAN": 288.23, "HSE06": 288.23, "PBEsol": 288.25}, {"member": "SiMe₃Cl", "note": "1s of C in C2H6ClSi, bonded to 3 H and Si; its sort is unchecked against measurements", "r²SCAN": 288.51, "HSE06": 288.54, "PBEsol": 288.53}], "agreement": {"margin": 0.1, "all methods": {"on_each_member's_sign": {"agree": 2, "disagree": 0}, "on_each_pair's_order": {"agree": 1, "disagree": 0}}, "HSE06 against r²SCAN": {"on_each_member's_sign": {"agree": 2, "disagree": 0}, "on_each_pair's_order": {"agree": 1, "disagree": 0}, "mean_difference": 0.015, "mean_absolute_difference_as_percent_of_the_mean_size": 0.0, "mean_absolute_difference_in_changes_between_members_as_percent_of_their_mean_size": 10.7}, "PBEsol against r²SCAN": {"on_each_member's_sign": {"agree": 2, "disagree": 0}, "on_each_pair's_order": {"agree": 1, "disagree": 0}, "mean_difference": 0.02, "mean_absolute_difference_as_percent_of_the_mean_size": 0.0, "mean_absolute_difference_in_changes_between_members_as_percent_of_their_mean_size": 0.0}}}, {"quantity": "shift from the substrate's own line, of a surface atom that the species has changed, in eV", "methods_and_checks": ["Plane-wave PAW DFT in VASP 6.6.1, as the difference of total energies with and without a core hole, corrected on a surface for the hole's periodic images. Each functional takes the same structure, which r²SCAN+rVV10 in our DFT code relaxed, mostly from a learned potential's proposal. Each element's binding energies are tied to one measured line, so the functionals' agreement on their size shows little, and it's their changes between members that test them. The runs have a frozen core, and on our test molecules r²SCAN's 2p shifts of Al, Si, P and S were on average 6 to 7% larger than all-electron PySCF's, by up to 0.6 eV, and some metals' were off by as large a share or more. A small shift whose initial- and final-state parts nearly cancel can be off by a larger one. A member with unlike atoms of an element gives the sort that its note names. Unless the quantity names an element, that atom can be of another element from one member to the next, as the one that binds comes first. Outside metals each face has its own zero, its vacuum level, so a change of binding energy between faces includes that of their potentials, and spectra wouldn't show it as it stands. Members can differ in their site and coverage, and their own records have the known errors."], "members": [{"member": "SiMe₂(NMe₂)₂", "note": "1s of surface N bonded to H and Si, and to Si of the species; its sort is unchecked against measurements", "r²SCAN": 0.83, "HSE06": 0.81, "PBEsol": 0.76}, {"member": "SiMe₃Cl", "note": "1s of surface N bonded to H and Si, and to Si of the species; its sort is unchecked against measurements", "r²SCAN": 0.81, "HSE06": 0.8, "PBEsol": 0.75}], "agreement": {"margin": 0.1, "all methods": {"on_each_member's_sign": {"agree": 2, "disagree": 0}, "on_each_pair's_order": {"agree": 0, "disagree": 0, "too_close_to_tell": 1}}, "HSE06 against r²SCAN": {"on_each_member's_sign": {"agree": 2, "disagree": 0}, "on_each_pair's_order": {"agree": 0, "disagree": 0, "too_close_to_tell": 1}, "mean_difference": -0.015, "mean_absolute_difference_as_percent_of_the_mean_size": 1.8, "mean_absolute_difference_in_changes_between_members_as_percent_of_their_mean_size": null}, "PBEsol against r²SCAN": {"on_each_member's_sign": {"agree": 2, "disagree": 0}, "on_each_pair's_order": {"agree": 0, "disagree": 0, "too_close_to_tell": 1}, "mean_difference": -0.065, "mean_absolute_difference_as_percent_of_the_mean_size": 7.9, "mean_absolute_difference_in_changes_between_members_as_percent_of_their_mean_size": null}}}]}